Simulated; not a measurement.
{"formula": "BaSeO4", "space_group": "P2_1/c", "property": "effective masses", "method": {"name": "r²SCAN without spin–orbit coupling or phonons, as the bare bands' conductivity masses, averaged over each edge's carriers at 300 K", "program": "The DFT code and BoltzTraP2 26.3.1", "known_error": "We have no test on bands as narrow as its holes', whose masses depend strongly on the functional, and whose real carriers often hop as small polarons, while in our tests the electrons' masses of 12 semiconductors were 8% off HSE06's."}, "notes": ["A carrier's mass is the harmonic mean over directions.", "The distance to the next band is the least at one k-point, among the states within 0.1 eV of the edge.", "Coordinates of k are in the reciprocal axes of the conventional cell.", "The remaining notes are on the crystal's structure and ground state.", "The gap in r²SCAN is typically 20 to 30% too narrow, by our tests."], "values": {"electron_mass_mₑ": 0.58, "electron_masses_by_direction_mₑ": {"along b": 0.53, "at 6° from the normal to the ab plane": 0.58, "at 6° from a": 0.64}, "electron_density_of_states_mass_mₑ": 0.56, "effective_density_of_conduction_states_at_300_K_per_cm3": 1.1e+19, "conduction_bottom_at": "Γ", "distance_to_the_next_conduction_band_eV": 0.87, "hole_mass_mₑ": 8.6, "hole_masses_by_direction_mₑ": {"normal to the ab plane": 7.2, "along b": 7.7, "along a": 12}, "hole_density_of_states_mass_mₑ": 7.9, "effective_density_of_valence_states_at_300_K_per_cm3": 5.6e+20, "valence_top_at": "zone-boundary point k = (0.5, 0, 0)", "distance_to_the_next_valence_band_eV": 0.0}, "structure": {"cell": {"a": 7.165, "b": 7.687, "c": 9.114, "beta": 127.55}, "sites": [["Ba", "4e", 0.1774, 0.1618, 0.2809], ["Se", "4e", 0.3027, 0.6693, 0.1897], ["O", "4e", 0.1149, 0.6672, 0.6192], ["O", "4e", 0.2013, 0.5109, 0.2441], ["O", "4e", 0.3119, 0.6197, 0.018], ["O", "4e", 0.4272, 0.2225, 0.1359]], "relaxed_in": "r²SCAN", "starting_structure": "a calculated one from the Alexandria database"}, "ground_state": {"method": "r²SCAN", "program": "dft", "energy_above_hull_meV_per_atom": 6, "magnetic_order": "none"}, "notes_on_the_results": {"notes": ["The remaining notes are on the crystal's structure and ground state.", "The crystal lies 6 meV per atom above another structure of this formula, a measured one (COD 8102886) in space group Pnma."]}, "run_times": {"this_property": ["r²SCAN single point with band energies, 5 runs (24 atoms, 24 k-points): from 13 s (bands at 50 k-points) to 71 s (bands at 320 k-points) on 16 vCPUs (AMD EPYC), summing to 3.3 min.", "BoltzTraP2, band interpolation and Boltzmann transport (24 atoms, 13 bands, 495 irreducible k-points): 6 s on 4 vCPUs (AMD EPYC).", "Together these used 53 vCPU-minutes."]}}